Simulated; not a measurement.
{"formula": "Ba2Ag4Zn3Al", "space_group": "P-4m2", "property": "electric field gradients and quadrupole couplings", "method": {"name": "r²SCAN", "program": "dft", "known_error": "In our tests on 74 crystals, 83 quadrupole couplings of various elements lay typically 10% from the measured ones, and within 25% four times in five, though small ones can be far off."}, "notes": ["The gradients are for atoms at rest. Vzz is the tensor's principal value of largest size. A coupling is the size of eQVzz/h, for the isotope's tabulated quadrupole moment Q (Stone, IAEA, INDC(NDS)-0833, 2021). A site's number counts its element's sites in the structure's order."], "caution": "Some of these results are doubtful; see the notes after them.", "values": {"sites": {"Ba": {"Vzz_1e21_V_per_m2": 2.1, "asymmetry": 0.96, "isotope": "137Ba", "quadrupole_coupling_size_MHz": 12.0, "highest_NQR_line_MHz": 6.85}, "Ag1": {"Vzz_1e21_V_per_m2": 8.44, "asymmetry": 0.0}, "Ag2": {"Vzz_1e21_V_per_m2": 8.02, "asymmetry": 0.0}, "Ag3": {"Vzz_1e21_V_per_m2": 4.59, "asymmetry": 0.43}, "Zn1": {"Vzz_1e21_V_per_m2": 4.45, "asymmetry": 0.0, "isotope": "67Zn", "quadrupole_coupling_size_MHz": 13.1, "highest_NQR_line_MHz": 3.94}, "Zn2": {"Vzz_1e21_V_per_m2": -1.79, "asymmetry": 0.03, "isotope": "67Zn", "quadrupole_coupling_size_MHz": 5.28, "highest_NQR_line_MHz": 1.58}, "Al": {"Vzz_1e21_V_per_m2": -0.59, "asymmetry": 0.0, "Vzz_axis": "along c", "isotope": "27Al", "quadrupole_coupling_size_MHz": 2.11, "highest_NQR_line_MHz": 0.633}}}, "structure": {"cell": {"a": 4.709, "c": 10.525}, "sites": [["Ba", "2g", 0, 0.5, 0.2459], ["Ag", "1a", 0, 0, 0], ["Ag", "1b", 0.5, 0.5, 0], ["Ag", "2g", 0, 0.5, 0.6217], ["Zn", "1c", 0.5, 0.5, 0.5], ["Zn", "2g", 0, 0.5, 0.8789], ["Al", "1d", 0, 0, 0.5]], "relaxed_in": "r²SCAN", "starting_structure": "a calculated one from the Alexandria database"}, "ground_state": {"method": "r²SCAN", "program": "dft", "energy_above_hull_meV_per_atom": 71, "magnetic_order": "none"}, "notes_on_the_results": {"notes": ["By Löwdin's projections, Al's p orbital along the axis of Vzz holds 0.86 electrons, and the two across it 0.90 each on average. These counts move charge from anions to cations, so they compare only between sites with like neighbours, and to about 0.03 electron. In our tests an imbalance of under 0.2 electron followed the gradient poorly.", "At Ba, Ag1, Ag2, Ag3, Zn1 and Zn2, a coarser mesh of k-points may change the gradient by up to a quarter, or by 0.04 × 10²¹ V/m² where it is small.", "Where the asymmetry is near 1, Vzz's sign and axis say little."]}, "run_times": {"this_property": ["r²SCAN single point with electric field gradients (10 atoms, 1,690 k-points): 29 s on 16 vCPUs (AMD EPYC).", "r²SCAN single point with electric field gradients (10 atoms, 784 k-points): 62 s on 4 vCPUs (AMD EPYC).", "r²SCAN single point (10 atoms, 384 k-points): 48 s on 4 vCPUs (AMD EPYC).", "Together these used 15 vCPU-minutes."]}}